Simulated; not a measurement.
{"subject": "BAs with S on 1.56% of the As sites (5.7×10²⁰ cm⁻³)", "series": ["Dopants on 1.56% of the As sites of BAs (5.7×10²⁰ cm⁻³)", "S on As in BAs"], "host": {"name": "BAs", "space_group": "F-43m", "conventional_vectors_ang": {"a": [4.784, 0.0, 0.0], "b": [0.0, 4.784, 0.0], "c": [0.0, 0.0, 4.784]}, "about": "Its lattice was relaxed beforehand in our DFT code, with r²SCAN.", "conduction_edge_at": "0.80 of the way from Γ to X", "valence_edge_at": "Γ"}, "cell": {"about": "One neutral dopant in a periodic cell with the undoped lattice, so the dopants form an ordered array, all of them substitutional, with no pairs, clusters or compensating defects. It doesn't show whether so much can be dissolved, or how much of it would be active in a real sample. In particular, one neutral dopant can't form a negative DX centre by taking another's electron.", "formula": "B64As63S", "nearest_dopants_apart_ang": 13.5, "vectors_ang": [[0.0, 9.569, 9.569], [9.569, 0.0, 9.569], [9.569, 9.569, 0.0]]}, "structure": {"method": "r²SCAN in VASP 6.6.1 (our patched build), on a k-mesh of 3×3×3, through Γ, with our own optimiser. PBEsol first relaxed 6 starts with no symmetry in a cell of 64 atoms: the dopant on its site, with its neighbours moved out or in, with a bond broken in either of two ways, and shaken. r²SCAN then relaxed the lowest few there, each with the symmetry that it nearly had, and the best once more with no symmetry and a bond stretched. The lowest, and up to three others that might be lower at this concentration, were then relaxed in this cell. A form with less symmetry is taken only if it's lower by about 0.03 eV. In r²SCAN, a dopant whose valence differs from the replaced atom's began with a moment, and unless one is given lost it, or was lower without it. A hybrid's own relaxation, which wasn't run, might trap a carrier that this leaves free.", "site": "As site, beside 4 B", "point_group": "-43m", "keeps_the_site's_symmetry": true, "dopant's_move_ang": 0.0, "bonds_ang": ["B 2.038", "B 2.038", "B 2.038", "B 2.038"], "the_replaced_atom's_bonds_ang": ["B 2.072", "B 2.072", "B 2.072", "B 2.072"], "atoms_near_the_dopant_ang": ["S 0.000 0.000 0.000", "B 1.177 1.177 -1.177", "B -1.177 -1.177 -1.177", "B 1.177 -1.177 1.177", "B -1.177 1.177 1.177", "As 2.386 2.386 0.014", "As -2.386 -2.386 0.014", "As 2.386 0.014 2.386", "As -0.014 -2.386 2.386", "As -2.386 0.014 -2.386", "As -0.014 2.386 -2.386", "As 0.014 2.386 2.386", "As -2.386 -0.014 2.386", "As -2.386 2.386 -0.014", "As 0.014 -2.386 -2.386", "As 2.386 -0.014 -2.386", "As 2.386 -2.386 -0.014", "B 1.196 -1.196 -3.592", "B 3.592 -1.196 -1.196", "B 1.196 -3.592 -1.196", "B 3.592 1.196 1.196", "B -1.196 -3.592 1.196", "B -1.196 1.196 -3.592", "B 1.196 3.592 1.196", "B -3.592 -1.196 1.196", "B -1.196 -1.196 3.592", "B 1.196 1.196 3.592", "B -1.196 3.592 -1.196", "B -3.592 1.196 -1.196"]}, "lattice_strain": {"method": "r²SCAN in VASP 6.6.1 (our patched build): the doped cell's stress, less the undoped cell's and corrected for the plane waves' cutoff and the forces left on its atoms, over the host's stiffness. This is the strain that would free the cell, to first order, averaged over the dopant's orientations. It includes the free carriers' own effect. The bands below are at the undoped lattice, and the gap's further change is the undoped host's under this strain, in r²SCAN.", "known_error": "Against measured lattices, for 17 dopants in Si, Ge, diamond, GaAs, GaSb and two oxides, the median error in the strain over the dopants' density was 0.25 Å³, or 9%, with every sign right, which passed our check. In those oxides, Nb's in SrTiO₃ was 1% too large, and Sn's in In₂O₃ 37% too small. It has no layered host.", "mean_linear_strain_percent": -0.076, "linear_strain_over_the_dopants'_density_ang3": -1.34, "gap's_further_change_eV": -0.002}, "bands": {"method": "Each method is a self-consistent run in VASP 6.6.1 (our patched build) on the structure above, with a Gaussian smearing of 0.08 eV and no spin–orbit coupling. Our own script unfolds its orbitals by projecting them on the host's Bloch states. A doped cell's band edge is where most of the weight of the host's edge state has gone, so the dopant's own states may lie in the gap beyond it. Where the dopant splits degenerate states, an edge or valley is the mean of those that fold onto one k-point of the cell. Changes are from the same cell with no dopant, and an edge's own shift is against the mean potential at the cores of the host's atoms beyond the dopant's neighbours. A share on an atom is that of the weight within all the atoms' spheres. Carriers count as free where over half of their orbital (or 35%, if that gives a whole number of them) lies on the host's few states nearest the edge, or nearly all on its nearest dozen, and the edge itself holds some. Two filled orbitals that share one such state evenly count as one. The plane waves reach 330 eV, with the PAW files As_GW, B_GW and S_GW. The undoped host's Fermi surface for that many carriers comes from fine k-meshes of its primitive cell, in the same method, at 0 K, and gives the rigid bands' values. The unfolded band's shift and slope at 2 pairs of k-points then give the values with the dopant, and those with the same carriers in a uniform background in its place. Those points lie away from the array's Bragg planes, on HSE06's surface for the nearest of 0.5, 1, 2 or 3 carriers in the cell. An ordered array also slows an orbital just by mixing in the host's states that it folds nearby, as a random alloy wouldn't. So the slope is divided by that which the same mixture of up to 14 of the nearest would have in the rigid bands. The Fermi level and the edges keep the array's repulsion between those states, except among nearly level ones, whose mean is taken. The optical mass is ne²/ε₀ωp², with ωp unscreened, so a measured plasma edge lies lower by about √ε∞. It has no enhancement by phonons. None of these functionals has the carriers' dynamical screening, which narrows a real doped crystal's gap, and only the hybrid has part of their exchange. The array folds host states near the conduction edge onto each other, and the dopant's self-consistent potential mixes them. The scattering potential is the root-mean-square matrix element between those that first become nearly level, about 0.01 eV from the edge and 0.66 Å⁻¹ apart, times the cell's volume. Where a second band is nearly level at the same wavevector, the mean includes the element with it too, which may be zero by symmetry. In the Born approximation the rate of scattering between them goes as its square. It isn't a mobility, and says nothing of scattering between other states. It's left out where the dopant mixes them strongly with further levels.", "known_error": "The masses missed our check against measured plasma energies: for 10 pairs of host and dopant, HSE06's median error was 32%, and the meta-GGAs' 19 to 34%. In HSE06, Mo in In₂O₃ got no mass, and counts as a miss. P in Ge was within 1%, Sn in In₂O₃ about 10% too light, C in GaAs 45% too heavy, and Nb in SrTiO₃ 65% too light. Two labs' masses for Al in ZnO themselves differ by a factor of 1.8. The rise of the absorption edge, or of the Fermi level over the valence edge, missed our check: for 10 donors in oxides and GaN, HSE06's was always above the measured one, by a median of 0.24 eV, or 82%, and the meta-GGAs' by 0.23 to 0.29 eV. It had the right order in 39 of the 41 pairs of one lab's samples that differ by over 0.05 eV. The gap's narrowing by carriers missed our check: for Si in β-Ga₂O₃ and Zn in GaAs, HSE06 gave only about 12% of that inferred from measurements, and the meta-GGAs about 5%. In our tests on F in ZnO and Al in Si, a cutoff of 620 eV with finer grids moved the meta-GGAs' change of gap, Fermi level and mass by at most 1%. For Al in 54 atoms of Si, a finer k-mesh moved HSE06's by 3%, 1% and under 1%. The array's shape matters. For 147 dopants in two shapes of cell, scaled to one concentration, r²SCAN's change of gap differed by a median of 0.012 eV (28% of it), and for one in ten by over 0.04 eV, or more than its own size. Between two shapes of cell, for 120 donors and acceptors in r²SCAN, the dopant's effect on the Fermi level differed by a median of 0.006 eV (2% of its depth), and for one in ten by over 0.04 eV (9%). Its effect on the mass differed by under 4% of the mass for nine in ten.", "HSE06, a screened hybrid": {"k_mesh": "2×2×2, through Γ", "spin": "It was run without spin.", "outcome": "Each dopant gives 1 free electron to the host's conduction band, or 5.7×10²⁰ cm⁻³.", "undoped_gap_eV": 1.821, "gap_change_eV": -0.04, "conduction_edge": {"shift_eV": -0.079, "weight_kept_percent": 96, "on_the_dopant_percent": 3.3}, "valence_edge": {"shift_eV": -0.039, "weight_kept_percent": 99, "on_the_dopant_percent": 0.4}, "free_electrons": {"with_the_dopant": {"fermi_level_above_the_conduction_edge_eV": 0.189, "fermi_level_above_the_valence_edge_eV": 1.971, "optical_mass_in_electron_masses": 0.336, "unscreened_plasma_energy_eV": 1.53}, "undoped_in_a_uniform_background": {"gap_change_eV": -0.019, "fermi_level_above_the_conduction_edge_eV": 0.206, "optical_mass_in_electron_masses": 0.321, "unscreened_plasma_energy_eV": 1.57}, "undoped_with_rigid_bands": {"fermi_level_above_the_conduction_edge_eV": 0.205, "optical_mass_in_electron_masses": 0.322, "unscreened_plasma_energy_eV": 1.56, "states_at_the_fermi_level_per_eV_cm3": 4.5e+21}}, "band_at_the_fermi_surface": {"slope_over_the_undoped_band's": 0.96, "at_each_pair_of_k_points": [0.94, 0.97], "with_only_the_seven_nearest_put_down_to_the_array": 0.94, "with_the_array's_own_slowing": 0.88, "weight_kept_percent": 85, "on_the_dopant_percent": 5.3, "mostly_in_its_shell": "s", "on_the_replaced_atom_when_undoped_percent": 0.9}, "scattering_potential_for_electrons_eV_ang3": 11.0}, "r²SCAN, a meta-GGA": {"k_mesh": "6×6×6, through Γ", "spin": "It was run without spin.", "outcome": "Each dopant gives 1 free electron to the host's conduction band, or 5.7×10²⁰ cm⁻³.", "undoped_gap_eV": 1.364, "gap_change_eV": -0.029, "conduction_edge": {"shift_eV": -0.069, "weight_kept_percent": 96, "on_the_dopant_percent": 3.8}, "valence_edge": {"shift_eV": -0.04, "weight_kept_percent": 99, "on_the_dopant_percent": 0.5}, "free_electrons": {"with_the_dopant": {"fermi_level_above_the_conduction_edge_eV": 0.181, "fermi_level_above_the_valence_edge_eV": 1.516, "optical_mass_in_electron_masses": 0.346, "unscreened_plasma_energy_eV": 1.51}, "undoped_in_a_uniform_background": {"gap_change_eV": -0.005, "fermi_level_above_the_conduction_edge_eV": 0.199, "optical_mass_in_electron_masses": 0.327, "unscreened_plasma_energy_eV": 1.55}, "undoped_with_rigid_bands": {"fermi_level_above_the_conduction_edge_eV": 0.199, "optical_mass_in_electron_masses": 0.327, "unscreened_plasma_energy_eV": 1.55, "states_at_the_fermi_level_per_eV_cm3": 4.6e+21}, "rigid_bands'_change_with_spin_orbit_coupling": {"fermi_level's_depth_eV": -0.001, "optical_mass_percent": 0}}, "band_at_the_fermi_surface": {"slope_over_the_undoped_band's": 0.95, "at_each_pair_of_k_points": [0.93, 0.96], "with_only_the_seven_nearest_put_down_to_the_array": 0.93, "with_the_array's_own_slowing": 0.87, "weight_kept_percent": 84, "on_the_dopant_percent": 5.7, "mostly_in_its_shell": "s", "on_the_replaced_atom_when_undoped_percent": 0.9}, "scattering_potential_for_electrons_eV_ang3": 17.0}, "TASK, a meta-GGA made for band gaps": {"k_mesh": "6×6×6, through Γ", "spin": "It was run without spin.", "outcome": "Each dopant gives 1 free electron to the host's conduction band, or 5.7×10²⁰ cm⁻³.", "undoped_gap_eV": 1.574, "gap_change_eV": -0.034, "conduction_edge": {"shift_eV": -0.079, "weight_kept_percent": 96, "on_the_dopant_percent": 4.4, "split_between": [{"shift_eV": -0.088, "weight_percent": 80}, {"shift_eV": -0.034, "weight_percent": 15}]}, "valence_edge": {"shift_eV": -0.045, "weight_kept_percent": 99, "on_the_dopant_percent": 0.5}, "free_electrons": {"with_the_dopant": {"fermi_level_above_the_conduction_edge_eV": 0.185, "fermi_level_above_the_valence_edge_eV": 1.725, "optical_mass_in_electron_masses": 0.328, "unscreened_plasma_energy_eV": 1.55}, "undoped_in_a_uniform_background": {"gap_change_eV": -0.01, "fermi_level_above_the_conduction_edge_eV": 0.205, "optical_mass_in_electron_masses": 0.31, "unscreened_plasma_energy_eV": 1.59}, "undoped_with_rigid_bands": {"fermi_level_above_the_conduction_edge_eV": 0.205, "optical_mass_in_electron_masses": 0.31, "unscreened_plasma_energy_eV": 1.59, "states_at_the_fermi_level_per_eV_cm3": 4.4e+21}}, "band_at_the_fermi_surface": {"slope_over_the_undoped_band's": 0.94, "at_each_pair_of_k_points": [0.92, 0.96], "with_only_the_seven_nearest_put_down_to_the_array": 0.93, "with_the_array's_own_slowing": 0.9, "weight_kept_percent": 84, "on_the_dopant_percent": 6.1, "mostly_in_its_shell": "d", "on_the_replaced_atom_when_undoped_percent": 0.9}, "scattering_potential_for_electrons_eV_ang3": 34.0}, "LAK, a meta-GGA made for gaps and bonding": {"k_mesh": "6×6×6, through Γ", "spin": "It was run without spin.", "outcome": "Each dopant gives 1 free electron to the host's conduction band, or 5.7×10²⁰ cm⁻³.", "undoped_gap_eV": 1.714, "gap_change_eV": -0.036, "conduction_edge": {"shift_eV": -0.075, "weight_kept_percent": 95, "on_the_dopant_percent": 4.6, "split_between": [{"shift_eV": -0.08, "weight_percent": 85}, {"shift_eV": -0.032, "weight_percent": 10}]}, "valence_edge": {"shift_eV": -0.039, "weight_kept_percent": 99, "on_the_dopant_percent": 0.4}, "free_electrons": {"with_the_dopant": {"fermi_level_above_the_conduction_edge_eV": 0.171, "fermi_level_above_the_valence_edge_eV": 1.85, "optical_mass_in_electron_masses": 0.358, "unscreened_plasma_energy_eV": 1.48}, "undoped_in_a_uniform_background": {"gap_change_eV": -0.004, "fermi_level_above_the_conduction_edge_eV": 0.192, "optical_mass_in_electron_masses": 0.333, "unscreened_plasma_energy_eV": 1.54}, "undoped_with_rigid_bands": {"fermi_level_above_the_conduction_edge_eV": 0.193, "optical_mass_in_electron_masses": 0.333, "unscreened_plasma_energy_eV": 1.54, "states_at_the_fermi_level_per_eV_cm3": 4.7e+21}}, "band_at_the_fermi_surface": {"slope_over_the_undoped_band's": 0.93, "at_each_pair_of_k_points": [0.91, 0.95], "with_only_the_seven_nearest_put_down_to_the_array": 0.91, "with_the_array's_own_slowing": 0.85, "weight_kept_percent": 80, "on_the_dopant_percent": 6.8, "mostly_in_its_shell": "s", "on_the_replaced_atom_when_undoped_percent": 0.9}, "scattering_potential_for_electrons_eV_ang3": 25.0}, "agreement": "The methods agree on the number of free carriers. At the undoped lattice the gap narrows in HSE06, r²SCAN, TASK and LAK. Against the rigid bands', the optical mass changes by no more than 8% in HSE06, r²SCAN, TASK and LAK."}, "run_times": ["PBEsol relaxation of a doped cell in VASP, 6 runs (64 atoms): 127 to 338 s each on 8 vCPUs (AMD EPYC).", "r²SCAN relaxation of a doped cell in VASP, 2 runs (64 to 128 atoms): 273 to 360 s each on 16 vCPUs (AMD EPYC).", "r²SCAN relaxation of a doped cell in VASP (64 atoms): 707 s on 32 vCPUs (Intel Xeon).", "r²SCAN bands of the doped cell in VASP (128 atoms): 1,170 s on 32 vCPUs (AMD EPYC).", "r²SCAN stress of the doped cell in VASP (128 atoms): 2,490 s on 32 vCPUs (Intel Xeon).", "r²SCAN stress of the undoped cell in VASP (128 atoms): 1,725 s on 32 vCPUs (AMD EPYC).", "r²SCAN bands of the undoped cell in VASP (128 atoms): 1,141 s on 32 vCPUs (AMD EPYC).", "r²SCAN bands of the undoped cell with carriers in a uniform background in VASP (128 atoms): 1,349 s on 32 vCPUs (Intel Xeon).", "TASK bands of the doped cell in VASP (128 atoms): 1,074 s on 32 vCPUs (AMD EPYC).", "TASK bands of the undoped cell in VASP (128 atoms): 993 s on 32 vCPUs (Intel Xeon).", "TASK bands of the undoped cell with carriers in a uniform background in VASP (128 atoms): 1,060 s on 32 vCPUs (Intel Xeon).", "LAK bands of the doped cell in VASP (128 atoms): 1,197 s on 32 vCPUs (AMD EPYC).", "LAK bands of the undoped cell in VASP (128 atoms): 757 s on 32 vCPUs (AMD EPYC).", "LAK bands of the undoped cell with carriers in a uniform background in VASP (128 atoms): 1,267 s on 32 vCPUs (AMD EPYC).", "HSE06 bands of the doped cell in VASP (128 atoms): 6,534 s on 32 vCPUs (AMD EPYC).", "HSE06 bands of the undoped cell in VASP (128 atoms): 4,752 s on 32 vCPUs (Intel Xeon).", "HSE06 bands of the undoped cell with carriers in a uniform background in VASP (128 atoms): 3,966 s on 32 vCPUs (AMD EPYC)."]}